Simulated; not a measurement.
{"formula": "Y6P3TeSe2", "space_group": "C2/m", "property": "plasma frequency and Fermi velocity", "method": {"name": "r²SCAN", "program": "The DFT code and BoltzTraP2 26.3.1", "known_error": "In our tests on 28 metals, its plasma frequencies missed the measured ones by 13% in the median and were mostly too high, most of all in the magnets Fe and FeSn, at 1.7 and 2.6 times the measured."}, "notes": ["BoltzTraP2 interpolated the bands from 13300 irreducible k-points. The sums over the Fermi surface are at 300 K, without spin–orbit coupling. The plasma frequency is Drude's, unscreened. All electrons are taken to have one mean free path λ, which isn't calculated. Correlations that make electrons heavier are left out."], "structure": {"cell": {"a": 17.971, "b": 4.06, "c": 8.278, "beta": 104.78}, "sites": [["Y", "4i", 0.1619, 0, 0.0953], ["Y", "4i", 0.1759, 0, 0.5723], ["Y", "4i", 0.4954, 0, 0.7743], ["P", "2a", 0, 0, 0], ["P", "4i", 0.3343, 0, 0.6684], ["Te", "2c", 0, 0, 0.5], ["Se", "4i", 0.3323, 0, 0.1659]], "relaxed_in": "r²SCAN", "starting_structure": "a calculated one from the Alexandria database"}, "values": {"plasma_frequency_eV": 3.88, "rms_fermi_velocity_1e5_m_per_s": 6.34, "resistivity_times_mean_free_path_1e-16_ohm_m2": 21.8, "lowest_plasma_frequency_eV": 3.02, "highest_plasma_frequency_eV": 4.35, "resistivity_times_mean_free_path_along_best_axis_1e-16_ohm_m2": 18.0, "resistivity_times_mean_free_path_along_worst_axis_1e-16_ohm_m2": 34.5}, "ground_state": {"method": "r²SCAN", "program": "dft", "energy_above_hull_meV_per_atom": 18, "magnetic_order": "none"}, "notes_on_the_results": {"notes": ["The plasma frequency is 4.35 eV at 16° from [101], 4.12 along b and 3.02 at 26° from [10−1], with a root mean square of 3.88. On their own k-mesh, these sums have 0.35 states per eV and atom at the Fermi level.", "The resistivity times λ is 18.0 × 10⁻¹⁶ Ω m² at 17° from [101], 18.9 along b and 34.5 at 24° from [10−1], with a harmonic mean of 21.8."]}, "run_times": {"this_property": ["r²SCAN single point with band energies, 20 runs (12 atoms, 160 k-points): from 10 s (bands at 85 k-points) to 66 s (bands at 1,662 k-points) on 16 vCPUs (AMD EPYC), summing to 13 min.", "BoltzTraP2, band interpolation and Boltzmann transport, 4 runs (12 atoms, 5 bands): from 4 s (85 irreducible k-points) to 13 s (1,453 irreducible k-points) on 4 vCPUs (AMD EPYC), summing to 29 s.", "BoltzTraP2, band interpolation and Boltzmann transport, 2 runs (12 atoms, 5 bands): 83 s (4,521 irreducible k-points) and 8.5 min (13,300 irreducible k-points) on 32 vCPUs (AMD EPYC).", "Together these used 8.8 vCPU-hours."]}}